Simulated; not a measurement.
{"formula": "Rb2TiP2", "space_group": "Ibam", "property": "spin–orbit splittings at the band edges", "method": {"name": "r²SCAN with spin–orbit coupling", "program": "dft", "known_error": "In our tests on 11 semiconductors with no atom heavier than tellurium, r²SCAN's split-off energies were typically 5% under the measured ones (in Carrier and Wei, arXiv:cond-mat/0403409), while its gaps are usually too narrow, and its spin splittings have had only one test against measurement (Sakano et al., arXiv:1205.3005)."}, "notes": ["The bands, and so the gap, were made self-consistent with spin–orbit coupling, with no atom moved.", "The crystal has an inversion, which with time reversal keeps every level twofold, so no band's spins are split.", "Coordinates of k are in the reciprocal axes of the conventional cell."], "caution": "The crystal's structure or ground state is in some doubt; see the notes after the results.", "values": {"r²SCAN_gap_without_the_coupling_eV": 0.65, "r²SCAN_gap_with_the_coupling_eV": 0.65, "valence_top_at": "zone-boundary point k = (0, 1, 0)", "conduction_bottom_at": "zone-boundary point k = (0, 1, 0)", "valence_spin_splitting_meV": 0, "valence_spin_splitting_coefficient_α_eV_Å": 0, "conduction_spin_splitting_meV": 0, "conduction_spin_splitting_coefficient_α_eV_Å": 0}, "structure": {"cell": {"a": 7.28, "b": 13.443, "c": 6.388}, "sites": [["Rb", "8j", 0.1444, 0.3473, 0], ["Ti", "4a", 0, 0, 0.25], ["P", "8j", 0.1722, 0.0937, 0]], "relaxed_in": "r²SCAN+rVV10", "starting_structure": "a calculated one from the Alexandria database"}, "ground_state": {"method": "r²SCAN+rVV10", "program": "dft", "energy_above_hull_meV_per_atom": 0, "magnetic_order": "none"}, "notes_on_the_results": {"notes": ["Without the coupling, neither edge is a threefold level that lies clear of the other bands, so no split-off energy is given.", "The remaining notes are on the crystal's structure and ground state.", "At its size, the gap in r²SCAN+rVV10 is typically 20 to 40% too narrow, by our tests, and can be under half the real one."]}, "run_times": {"this_property": ["r²SCAN single point, 2 runs (10 atoms): 5 s (32 k-points) and 9 s (135 k-points) on 4 vCPUs (AMD EPYC).", "r²SCAN single point with band energies (10 atoms, 75 k-points, bands at 98 k-points): 8 s on 16 vCPUs (AMD EPYC).", "r²SCAN single point with band energies (10 atoms, 75 k-points, bands at 14 k-points): 8 s on 4 vCPUs (AMD EPYC).", "r²SCAN+SOC single point with band energies (10 atoms, 48 k-points, with a search for the band edges over many further k-points): 14 s on 16 vCPUs (AMD EPYC).", "Together these used 7.3 vCPU-minutes."]}}